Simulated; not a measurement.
{"formula": "Li3MnPtO6", "space_group": "C2", "property": "band gap", "method": {"name": "HSE06, without phonons or spin–orbit coupling", "program": "dft", "known_error": "In our tests on 44 magnetic insulators of 3d metals, HSE06 missed the measured gap, mostly an edge of absorption, by 0.7 eV on average, and was usually too wide."}, "notes": ["Whether the gap is direct is judged in the zone of the magnetic cell, which is twice as large as the crystal's primitive cell and folds its bands.", "HSE06 with spin–orbit coupling isn't set up here for magnets.", "Spin–orbit coupling, which is left out, may change this gap.", "The remaining notes are on the crystal's structure and ground state.", "r²SCAN can choose the wrong magnetic order, or give one to a crystal that really has none."], "caution": "Some of these results are doubtful; see the notes after them.", "structure": {"cell": {"a": 5.032, "b": 8.742, "c": 5.112, "beta": 109.42}, "sites": [["Li", "2a", 0, 0, 0], ["Li", "2a", 0, 0.3247, 0], ["Li", "2b", 0, 0.8357, 0.5], ["Mn", "2b", 0, 0.1824, 0.5], ["Pt", "2b", 0, 0.5149, 0.5], ["O", "4c", 0.2162, 0.3441, 0.7267], ["O", "4c", 0.2317, 0.1746, 0.2784], ["O", "4c", 0.2344, 0.0233, 0.7086]], "relaxed_in": "r²SCAN", "starting_structure": "a calculated one from the Open Quantum Materials Database"}, "values": {"band_gap_eV": 0.61, "gap_type": "indirect", "least_direct_gap_eV": 0.72, "band_gap_with_spin_orbit_eV": null}, "ground_state": {"method": "r²SCAN", "program": "dft", "energy_above_hull_meV_per_atom": 82, "band_gap_eV": 0.14, "band_gap_with_spin_orbit_eV": 0.0, "magnetic_order": "antiferromagnetic"}, "notes_on_the_results": {"notes": ["HSE06 can hold up moments and open a false gap in a compound of a 4d or 5d metal that is really a metal, as many ruthenates and molybdates are."]}, "run_times": {"this_property": ["HSE06 single point with band energies, 3 runs (22 atoms, 32 k-points, spin-polarised): from 39 s to 73 s (both of those: bands at 2 k-points) on 16 vCPUs, summing to 3.0 min.", "PBEsol+U single point, 6 runs (22 atoms, 12 k-points, spin-polarised): 10 to 13 s each on 4 vCPUs (Intel Xeon), summing to 70 s.", "PBEsol+U search for the lowest filling of the orbitals (22 atoms, 12 k-points, spin-polarised, light settings): 58 s on 4 vCPUs (Intel Xeon).", "Together these used 57 vCPU-minutes."]}}